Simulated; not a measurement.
{"formula": "Y4Fe2In5", "space_group": "P2/m", "property": "altermagnetism and spin splitting", "method": {"name": "r²SCAN", "program": "dft", "known_error": "Its classing of a given order agreed with a second analysis for all 137 antiferromagnets in our tests, so it is as sure as the calculated order and structure."}, "notes": ["The remaining notes are on the crystal's structure and ground state.", "r²SCAN puts the magnetic metals Cr, Fe and Co too low in energy beside many of their compounds, so one that has been made can seem unstable, most of all where that element is among its competing phases.", "r²SCAN can give a metal moments that are too large, or that the real one lacks, and can choose the wrong order."], "caution": "The crystal's structure or ground state is in some doubt; see the notes after the results.", "structure": {"cell": {"a": 7.615, "b": 3.651, "c": 9.555, "beta": 95.25}, "sites": [["Y", "2m", 0.2636, 0, 0.5599], ["Y", "2m", 0.3308, 0, 0.1469], ["Fe", "2n", 0.4417, 0.5, 0.3824], ["In", "1b", 0, 0.5, 0], ["In", "2n", 0.0603, 0.5, 0.3155], ["In", "2n", 0.3248, 0.5, 0.8452]], "relaxed_in": "r²SCAN", "starting_structure": "a calculated one from the Alexandria database"}, "values": {"is_altermagnet": false, "largest_spin_moment_within_a_sphere_μB": 2.47}, "ground_state": {"method": "r²SCAN", "program": "dft", "energy_above_hull_meV_per_atom": 157, "magnetic_order": "antiferromagnetic", "kind_of_order_is_decided_in_this_method": false}, "notes_on_the_results": {"notes": ["In the calculated order, spins are parallel out to 4.34 Å, and opposed in all of the Fe–Fe pairs at 7.28 Å and in none at 7.30 Å. The real crystal's pattern can be another.", "It isn't an altermagnet, since a translation takes one spin's atoms to the other's, which makes the two spins' bands the same at every k-point. None of the orders that were searched is one.", "The remaining notes are on the crystal's structure and ground state.", "The magnetic order is undecided, since the lowest states are too close to rank with confidence."]}}